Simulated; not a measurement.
{"formula": "LiAgGa2Te4", "space_group": "I-4", "property": "refractive index and optical absorption", "method": {"name": "r²SCAN+rVV10 by independent particles, moved to HSE06's gap, without excitons, local fields, phonons or spin–orbit coupling", "program": "dft", "known_error": "In our tests on 54 crystals with direct gaps over 1.2 eV, it missed the refractive index measured below the gap by 3% on average, while Abbe numbers were about a quarter too high, and absorption near the edge was often only half the measured."}, "notes": ["If p, d or f levels of Te form a band edge, spin–orbit coupling mixes them, which can shrink the spread between polarisations.", "The onsets share the error of HSE06's gap. In our tests on 80 compounds of Cu or Ag, HSE06 missed the measured gap by 0.35 eV on average, and was usually too narrow.", "The remaining notes are on the crystal's structure and ground state.", "r²SCAN+rVV10 puts Cu's and Ag's filled d levels too high, so such a compound's gap is typically 0.6 to 1.1 eV too narrow, and can close.", "With spin–orbit coupling a gap in r²SCAN+rVV10 is usually too narrow, so it needn't be nearer the real one than the gap without."], "caution": "Some of these results are doubtful; see the notes after them.", "structure": {"cell": {"a": 6.329, "c": 11.882}, "sites": [["Li", "2a", 0, 0, 0], ["Ag", "2c", 0, 0.5, 0.25], ["Ga", "2b", 0, 0, 0.5], ["Ga", "2d", 0, 0.5, 0.75], ["Te", "8g", 0.2333, 0.2536, 0.6229]], "relaxed_in": "r²SCAN+rVV10", "starting_structure": "a calculated one, made by putting other elements into a structure from the Materials Project or the Crystallography Open Database and relaxing it with the learned potential PET-OMat"}, "values": {"refractive_index_at_long_wavelengths": 2.8, "electronic_permittivity": 7.82, "refractive_index_at_589_nm": 3.33, "refractive_index_at_589_nm_by_polarisation": {"across c": 3.33, "along c": 3.35}, "birefringence_at_long_wavelengths": 0.002, "birefringence_at_589_nm": 0.018, "abbe_number": null, "onset_of_direct_absorption_at_1_per_μm_eV": 2.1, "onset_above_band_gap_eV": 0.12, "onset_of_direct_absorption_at_10_per_μm_eV": 2.6, "direct_absorption_at_589_nm_per_μm": 1.1, "efficiency_of_an_ideal_solar_cell_0.5_μm_thick_by_direct_absorption_percent": 20.2}, "ground_state": {"method": "r²SCAN+rVV10", "program": "dft", "energy_above_hull_meV_per_atom": 0, "magnetic_order": "none"}, "notes_on_the_results": {"notes": ["Every transition is moved up by 0.44 eV, which makes the least direct gap 1.98 eV, as in HSE06. That is also its band gap.", "The transition across r²SCAN+rVV10's least direct gap, at Γ, is allowed: its Kane energy 2|p|²/m is 3.15 eV, as a mean over polarisations (0.00 across c and 9.4 along c). Another strong transition lies only 0.13 eV higher, and isn't counted.", "Some polarisation reaches 1 per μm at 2.01 eV, and at 2.13 eV all of them do, a spread of 0.12 eV. By axis, it is first reached at 2.13 eV across c and 2.01 eV along c.", "Up to 9 eV, the mean ε₂, smoothed by 0.1 eV, has peaks of 9.7 at 2.9 eV and 11 at 5.1 eV.", "Light of 589 nm lies above the direct gap, so the index there is the real part of a complex one, which we haven't tested and which can change fast with the wavelength. The mean index rises by 0.6583 from 656 to 486 nm, for an Abbe number of 3.6, which doesn't count, since the crystal absorbs at or near those wavelengths.", "Sunlight (AM1.5G) offers 15.1 mA/cm² above the band gap of 1.98 eV, of which a film 500 nm thick on a mirror, with no reflection at its front, absorbs 13.1. With only the radiative loss of a perfect absorber with that gap, a film's efficiency would be 20.2%.", "Spin–orbit coupling, which is left out, narrows the least direct gap by 0.25 eV, and may move the onsets by as much. The absorption at 589 nm could then be much stronger."]}, "run_times": {"this_property": ["HSE06 single point with band energies (8 atoms, 4×4×4 k-mesh, bands at 1 k-point): 14 s on 16 vCPUs (AMD EPYC).", "r²SCAN+rVV10 single point with independent-particle optics (8 atoms, 75 k-points, 99 bands, k·p interpolation between the k-points): 47 s on 4 vCPUs (AMD EPYC).", "r²SCAN+rVV10 single point with independent-particle optics (8 atoms, 75 k-points, 1 k-point for the optics, 16 empty bands): 46 s on 4 vCPUs (AMD EPYC).", "Together these used 9.9 vCPU-minutes."]}}